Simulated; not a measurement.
{"formula": "C23H32O6", "space_group": "P1", "property": "orbital make-up of the electronic states", "method": {"name": "r²SCAN+rVV10, with Löwdin's projections of the states", "program": "our DFT code", "known_error": "In our tests on 61 crystals, our DFT code and VASP agreed within 0.05 eV on a centre and 1 point on a share nine times in ten, but another choice of orbitals often changes a share by 10 to 60% of itself, and typically moves a centre by 0.1 eV, or by 0.3 for an early metal's d and 0.7 for a metal's p."}, "notes": ["Our DFT code projects the states on free atoms' orbitals, made orthogonal by Löwdin's method, and our own script averages over energy, so counts and shares are approximate.", "A shell's centre is the mean energy of the middle 80% of its filled states, over all its element's atoms, and its marks are the means around their 10% and 90% points. Its count includes its share of the bonds, so a formally empty shell has one too.", "What a shell has below the lowest energy that is counted, as in the 2s bands of N, O and F, is left out, so its count can be short.", "Energies are from the valence-band top, and states are counted down to −12 eV. A shell may have gaps between its marks, so its centre is a mean and needn't be a level. Weight in a distant band can pull a mark far out, and the centre too.", "The shares of the highest filled and the lowest empty state are means over any states that are degenerate with them. Those within 0.3 eV can differ, since a flatter band nearby can outweigh that state.", "The rest of the states lies in shells that aren't named, such as most elements' outer s, or in no orbital, as between the atoms.", "The remaining notes are on the crystal's structure and ground state.", "In a crystal of molecules, the gap in r²SCAN+rVV10 was typically 35 to 45% narrower than by G₀W₀ in our tests."], "structure": {"cell": {"a": 7.258, "b": 7.553, "c": 10.06, "alpha": 100.6, "beta": 95.13, "gamma": 115.29}, "sites": [["C", "1a", 0, 0, 0], ["C", "1a", 0.0021, 0.8722, 0.7427], ["C", "1a", 0.0106, 0.413, 0.5366], ["C", "1a", 0.044, 0.0517, 0.8614], ["C", "1a", 0.0709, 0.3093, 0.6106], ["C", "1a", 0.0823, 0.8424, 0.184], ["C", "1a", 0.1275, 0.8993, 0.048], ["C", "1a", 0.1924, 0.5785, 0.5148], ["C", "1a", 0.3029, 0.4102, 0.642], ["C", "1a", 0.4363, 0.5527, 0.2249], ["C", "1a", 0.4901, 0.6594, 0.1097], ["C", "1a", 0.5722, 0.4542, 0.2504], ["C", "1a", 0.6405, 0.9675, 0.9437], ["C", "1a", 0.6784, 0.0109, 0.805], ["C", "1a", 0.7192, 0.8147, 0.1347], ["C", "1a", 0.7625, 1.0024, 0.2483], ["C", "1a", 0.7688, 0.8696, 0.9955], ["C", "1a", 0.7821, 0.5529, 0.2262], ["C", "1a", 0.8561, 0.725, 0.182], ["C", "1a", 0.9096, 0.1454, 0.8043], ["C", "1a", 0.9313, 0.1225, 0.6484], ["C", "1a", 0.9748, 0.3618, 0.8831], ["C", "1a", 0.9949, 0.9497, 0.6127], ["H", "1a", 0.0507, 0.1455, 0.0744], ["H", "1a", 0.0919, 0.7622, 0.9693], ["H", "1a", 0.1382, 0.458, 0.8861], ["H", "1a", 0.1465, 0.0053, 0.5832], ["H", "1a", 0.1235, 0.8235, 0.7533], ["H", "1a", 0.1421, 0.9827, 0.2656], ["H", "1a", 0.1642, 0.7592, 0.2132], ["H", "1a", 0.2926, 1.0008, 0.0606], ["H", "1a", 0.3427, 0.1383, 0.8484], ["H", "1a", 0.274, 0.4389, 0.2038], ["H", "1a", 0.3665, 0.4696, 0.7523], ["H", "1a", 0.3691, 0.3115, 0.5993], ["H", "1a", 0.3921, 0.7335, 0.0958], ["H", "1a", 0.3866, 0.9509, 0.463], ["H", "1a", 0.4583, 0.6593, 0.3222], ["H", "1a", 0.4547, 0.5446, 0.0143], ["H", "1a", 0.4948, 0.1578, 0.4204], ["H", "1a", 0.4746, 0.8691, 0.9321], ["H", "1a", 0.5448, 0.1094, 0.6736], ["H", "1a", 0.6269, 0.8673, 0.7288], ["H", "1a", 0.6564, 0.0649, 0.2247], ["H", "1a", 0.6749, 0.1087, 0.0176], ["H", "1a", 0.7416, 0.9638, 0.3471], ["H", "1a", 0.7216, 0.7238, 0.9217], ["H", "1a", 0.7787, 0.0769, 0.5881], ["H", "1a", 0.8552, 0.7424, 0.7408], ["H", "1a", 0.9209, 0.1214, 0.2624], ["H", "1a", 0.8868, 0.83, 0.5247], ["H", "1a", 0.8821, 0.4228, 0.8348], ["H", "1a", 0.854, 0.3802, 0.4945], ["H", "1a", 0.8871, 0.4942, 0.2583], ["H", "1a", 0.9514, 0.3702, 0.9895], ["O", "1a", 0.2044, 0.7044, 0.4512], ["O", "1a", 0.2558, 0.2003, 0.8802], ["O", "1a", 0.3651, 0.5761, 0.5767], ["O", "1a", 0.4861, 0.0935, 0.4966], ["O", "1a", 0.5498, 0.1016, 0.7697], ["O", "1a", 0.5108, 0.3034, 0.2978]], "relaxed_in": "r²SCAN+rVV10", "starting_structure": "a measured one from the Crystallography Open Database"}, "values": {"filled_shells": {"C 2p": {"electrons_per_atom": 2.8, "centre_eV": -4.33, "lower_mark_eV": -8.5, "upper_mark_eV": -1.2}, "H 1s": {"electrons_per_atom": 0.7, "centre_eV": -4.81, "lower_mark_eV": -9.5, "upper_mark_eV": -1.7}, "O 2p": {"electrons_per_atom": 4.7, "centre_eV": -3.43, "lower_mark_eV": -7.7, "upper_mark_eV": -0.5}}, "shares_within_0.3_eV_of_the_valence_band_top_percent": {"O 2p": 59, "C 2p": 34, "H 1s": 4, "the rest": 3}, "shares_within_0.3_eV_of_the_conduction_band_bottom_percent": {"C 2p": 71, "O 2p": 18, "H 1s": 6, "the rest": 4}, "shares_of_the_highest_filled_state_percent": {"O 2p": 63, "C 2p": 29, "H 1s": 5, "the rest": 4}, "shares_of_the_lowest_empty_state_percent": {"C 2p": 71, "O 2p": 17, "H 1s": 7, "the rest": 5}}, "ground_state": {"method": "r²SCAN+rVV10", "program": "our DFT code", "energy_above_hull_meV_per_atom": 134, "magnetic_order": "none"}, "notes_on_the_results": {"notes": ["The remaining notes are on the crystal's structure and ground state.", "Its volume ends 7% smaller than in the measured structure from which it began. The calculation leaves out thermal and zero-point expansion."]}, "run_times": {"this_property": ["Our DFT code, r²SCAN+rVV10 single point with density of states (61 atoms, 48 k-points, 486-point k-mesh for the density of states): 4.1 min on 16 vCPUs (AMD EPYC)."]}}